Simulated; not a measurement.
{"formula": "FeRhIrZn", "space_group": "F-43m", "property": "orbital make-up of the electronic states", "method": {"name": "r²SCAN, with Löwdin's projections of the states", "program": "our DFT code", "known_error": "In our tests on 61 crystals, our DFT code and VASP agreed within 0.05 eV on a centre and 1 point on a share nine times in ten, but another choice of orbitals often changes a share by 10 to 60% of itself, and typically moves a centre by 0.1 eV, or by 0.3 for an early metal's d and 0.7 for a metal's p."}, "notes": ["Our DFT code projects the states on free atoms' orbitals, made orthogonal by Löwdin's method, and our own script averages over energy, so counts and shares are approximate.", "A shell's centre is the mean energy of the middle 80% of its filled states, over all its element's atoms, and its marks are the means around their 10% and 90% points. Its count includes its share of the bonds, so a formally empty shell has one too.", "In our tests against measurement (in arXiv:1505.05245 and arXiv:2007.11150), r²SCAN put the d states of Zn and Cd 1.6 to 3.2 eV too high.", "Energies are from the Fermi level, and states are counted down to −12 eV, or −17 for Zn 3d. A shell may have gaps between its marks, so its centre is a mean and needn't be a level. Weight in a distant band can pull a mark far out, and the centre too.", "Densities of states are of both spins, and are converged to about 5%, except beside narrow peaks and in dips. Those at the Fermi level are averaged over about 0.1 eV, so beside a steep edge they take in its tail.", "The rest of the states lies in shells that aren't named, such as most elements' outer s, or in no orbital, as between the atoms. Most metals' empty p shells aren't projected on, so their neighbours' counts and shares take in part of that weight.", "These states are calculated without spin–orbit coupling, which would split Ir 5d.", "The remaining notes are on the crystal's structure and ground state.", "r²SCAN can give a metal moments that are too large, or that the real one lacks, and can choose the wrong order."], "values": {"filled_shells": {"Fe 3d": {"electrons_per_atom": 6.4, "centre_eV": -3.54, "lower_mark_eV": -5.2, "upper_mark_eV": -1.1}, "Rh 4d": {"electrons_per_atom": 8.5, "centre_eV": -2.48, "lower_mark_eV": -5.2, "upper_mark_eV": -0.7}, "Ir 5d": {"electrons_per_atom": 8.3, "centre_eV": -2.63, "lower_mark_eV": -5.4, "upper_mark_eV": -0.6}, "Zn 3d": {"electrons_per_atom": 10.0, "centre_eV": -6.89, "lower_mark_eV": -7.1, "upper_mark_eV": -5.6}}, "states_at_the_fermi_level_per_eV_per_atom": 0.32, "mean_states_per_eV_per_atom_in_ranges_from_the_fermi_level": {"−1.5 to 0 eV": 1.03, "−0.3 to 0 eV": 0.5, "0 to 0.3 eV": 0.27, "0 to 1.5 eV": 0.49}, "shares_at_the_fermi_level_percent": {"Ir 5d": 37, "Rh 4d": 33, "Fe 3d": 12, "Zn 3d": 1, "the rest": 16}, "states_at_the_fermi_level_per_eV_per_atom_of_its_element": {"Fe 3d": 0.16, "Rh 4d": 0.42, "Ir 5d": 0.48, "Zn 3d": 0.014}}, "structure": {"cell": {"a": 5.978}, "sites": [["Fe", "4a", 0, 0, 0], ["Rh", "4c", 0.25, 0.25, 0.25], ["Ir", "4d", 0.75, 0.75, 0.75], ["Zn", "4b", 0.5, 0.5, 0.5]], "relaxed_in": "r²SCAN", "starting_structure": "a calculated one from the Alexandria database"}, "ground_state": {"method": "r²SCAN", "program": "our DFT code", "energy_above_hull_meV_per_atom": 0, "magnetic_order": "ferromagnetic"}, "notes_on_the_results": {"notes": ["Within 1.5 eV of the Fermi level the density of states, per eV and atom and averaged over about 0.1 eV, is highest (1.49) at −0.70 eV. Within 1.5 eV of the Fermi level it is lowest (0.099) at +0.60 eV."]}, "run_times": {"this_property": ["Our DFT code, r²SCAN single point with density of states (4 atoms, 10×10×10 k-mesh, 19×19×19 k-mesh for the density of states, spin-polarised): 54 s on 4 vCPUs (AMD EPYC)."]}}